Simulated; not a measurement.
{"material": "amorphous SiO₂/largely crystalline HfO₂ with an oxide layer of 50% La and 50% Sr", "family": "dipole layers between amorphous silica and largely crystalline hafnia", "design": {"dopant": "La", "codopant": "Sr", "share": 50}, "added_cations_1e14_per_cm2": {"La": 3.63, "Sr": 3.63}, "method": "Learned potentials made this structure. NEP89 quenched the two films, and PET-MAD relaxed them, and then, with every mass set to 25 u, melted the middle of the stack at 5000 K, held it at 3200 K for 4.5 ps, cooled it to 1400 K in 9 ps and then to 100 K, and relaxed it. r²SCAN at 500 eV (PAW, Γ point, dipole correction) then relaxed it for up to 12 steps, towards 0.12 eV/Å. Atoms tagged 0 stayed where the potentials put them, and those tagged 2 moved as one body. The undoped stacks' and crystalline oxides' values were calculated beforehand in the DFT code, with the same PAW files. A threshold shift is the vacuum step of a blank, which is the same stack with a layer of HfO₂, less this stack's.", "check_against_measurements": "This method missed its check: for six elements, differences between mean shifts were 0.32 V off, where 0.25 was allowed and predicting no change gives 0.44. That supports a large change's direction, and not its size. The other quantities are unchecked. Measured with Sr alone, in other stacks: the most negative of five caps of unknown dose (Kirsch et al., Applied Physics Letters, 2008), whose shifts were 0.25 to 0.6 V in size (Sivasubramani et al., VLSI Symposium 2007).", "limits": "There is no silicon channel, gate metal or fixed charge, and the layer was put at the interface by hand. The potentials have no explicit long-range electrostatics. PET-MAD's energies favour large dipoles more than r²SCAN's do, so it probably exaggerates differences between layers. The slab's free faces can set its gap. The melt's height is fixed by an assumed volume for each oxide, which the added thickness mostly repeats.", "note": "This is one small glass. Its step scatters from glass to glass by 0.6 to 1.2 V, depending on the layer, so only the mean of many is a prediction. A state's shares are as the DFT code divides it among the atoms, and another division would give other shares.", "zero_of_the_shifts": "The blank only adds HfO₂ to HfO₂, which should shift nothing, yet its vacuum step lies 0.26 ± 0.05 V from that of the stack with no layer, for an unknown cause. So the zero of these shifts is unsure by about that much, and those from the blank were mostly more negative than the measured ones.", "threshold_shift_of_all_cells_V": {"mean": -0.976, "standard_error": 0.083, "cells": 127, "mean_from_the_stack_with_no_layer": -0.716}, "r2SCAN": {"vacuum_step_hafnia_less_silica_eV": -0.976, "slab_gap_eV": 3.816, "highest_filled_state_shares": {"O": 0.95, "Si": 0.03, "Hf": 0.0, "Sr": 0.01, "La": 0.01}, "lowest_empty_state_shares": {"O": 0.39, "Si": 0.0, "Hf": 0.61, "Sr": 0.0, "La": 0.0}, "threshold_shift_V": -0.609, "largest_force_left_eV_per_angstrom": 0.097, "dopants": {"La": {"effective_coordination_number": 5.76, "oxygen_bond_angstrom": 2.459, "share_of_its_oxygens_on_Si": 0.5, "share_of_its_oxygens_on_Hf": 0.5}, "Sr": {"effective_coordination_number": 4.91, "oxygen_bond_angstrom": 2.502, "share_of_its_oxygens_on_Si": 0.73, "share_of_its_oxygens_on_Hf": 0.33}}, "Si_O_Si_bridges": 42, "oxygens_on_one_Si": 12, "O_O_bonds": 0}, "structure_from_the_learned_potentials": {"cell_angstrom": [10.5, 10.5, 29.0], "elements": "O O Si O O O O Si O O O Si O O O Si O Si Si O O O O O O O Si O Si Si O O O Si O O Si O Si O Si O O O O Si O O Si O Si O O O O Si O O Si O O Si Si O O Si Si O Si Si O O O Hf O Hf O Hf Hf Hf Hf Hf O O O O O Hf O O O O O O O Hf O Hf O Hf O Hf O O Hf O Hf O Hf O O O Hf O O O O Hf O O O O O Hf O Hf Hf O O O Hf O Hf O O O O Hf O Hf O O O O Sr O O Sr La La O La O O La O Sr Sr O O O O", "tags": "011101100111100111110100110110010101000001100110000011000111101100001101111222121222221211121211222122211122121111222122121211211211111122222121111111111111111111", "positions_angstrom": [[8.967, 6.445, 8.163], [6.838, 0.177, 13.076], [1.494, 3.308, 11.9], [5.12, 6.73, 9.731], [9.405, 0.626, 8.049], [8.602, 5.255, 12.747], [9.372, 4.954, 10.332], [9.169, 3.607, 6.294], [5.308, 5.463, 5.336], [6.779, 4.952, 10.814], [1.496, 7.11, 14.37], [0.07, 7.259, 15.178], [3.432, 7.914, 11.988], [7.286, 8.563, 7.927], [1.901, 3.538, 7.576], [9.368, 1.705, 12.025], [5.146, 9.653, 10.886], [2.084, 4.355, 8.964], [8.797, 0.036, 9.46], [2.858, 9.44, 9.707], [4.008, 9.13, 7.416], [3.662, 4.714, 9.086], [6.119, 5.39, 7.768], [0.86, 5.498, 8.837], [4.026, 5.841, 13.868], [4.89, 8.234, 14.253], [3.455, 10.267, 8.412], [8.284, 2.845, 11.521], [3.566, 9.343, 11.183], [6.698, 5.622, 6.216], [3.082, 10.198, 5.254], [7.176, 0.28, 9.496], [2.336, 0.606, 7.588], [4.472, 7.186, 13.094], [7.866, 4.524, 5.869], [0.324, 2.266, 11.661], [9.377, 0.523, 6.423], [7.292, 7.122, 5.861], [1.704, 3.716, 5.974], [3.676, 7.601, 5.121], [1.979, 0.696, 5.993], [9.276, 0.486, 10.926], [5.903, 7.012, 12.24], [3.804, 6.419, 7.3], [4.608, 0.813, 8.934], [2.93, 1.025, 13.33], [5.633, 1.692, 11.254], [8.884, 2.026, 5.97], [8.414, 7.812, 8.838], [9.402, 3.874, 7.88], [4.685, 5.792, 8.491], [0.396, 0.261, 5.845], [1.913, 3.605, 10.363], [4.527, 1.103, 13.715], [2.661, 4.949, 5.411], [9.754, 5.168, 8.784], [0.123, 4.007, 5.612], [1.117, 4.605, 12.768], [5.958, 1.498, 12.857], [2.606, 2.558, 12.838], [7.656, 7.366, 10.24], [7.172, 8.71, 6.293], [8.212, 4.457, 11.428], [2.851, 10.486, 12.069], [8.358, 9.813, 5.924], [4.127, 9.036, 5.8], [3.829, 6.07, 5.718], [2.122, 2.226, 5.417], [6.359, 6.523, 10.762], [5.7, 0.51, 10.138], [5.762, 9.239, 5.627], [9.39, 8.976, 9.358], [9.311, 1.461, 13.597], [7.426, 3.406, 18.394], [3.852, 1.731, 19.872], [3.869, 9.49, 22.345], [0.368, 5.609, 23.825], [2.116, 1.654, 23.448], [4.079, 8.47, 18.582], [7.364, 4.246, 22.355], [5.472, 5.872, 19.813], [2.117, 6.906, 23.453], [9.107, 5.657, 21.873], [7.369, 8.054, 23.879], [9.105, 0.406, 21.862], [0.367, 8.052, 23.875], [3.799, 7.291, 16.985], [0.367, 4.243, 22.35], [7.356, 9.864, 20.059], [3.921, 9.744, 20.243], [8.995, 2.066, 18.045], [5.62, 8.376, 22.064], [2.176, 1.901, 18.025], [2.116, 5.656, 21.869], [9.224, 4.565, 18.237], [0.166, 8.602, 18.451], [7.364, 2.801, 23.877], [7.366, 9.492, 22.345], [9.113, 3.13, 22.061], [9.288, 5.849, 19.712], [9.116, 8.376, 22.061], [0.366, 9.491, 22.346], [7.361, 0.359, 23.819], [0.38, 4.491, 20.243], [7.336, 8.855, 17.761], [0.321, 9.72, 20.188], [9.112, 1.656, 23.447], [5.615, 3.13, 22.063], [2.14, 0.593, 19.659], [5.618, 5.658, 21.871], [7.353, 1.957, 19.973], [5.513, 4.728, 18.221], [0.356, 3.115, 18.114], [7.024, 7.517, 16.312], [3.868, 0.356, 23.818], [2.118, 3.127, 22.058], [0.367, 2.8, 23.87], [9.037, 0.732, 19.695], [5.614, 0.407, 21.859], [3.867, 8.051, 23.875], [7.38, 4.883, 20.098], [2.117, 8.377, 22.061], [5.983, 7.535, 18.888], [5.618, 6.905, 23.458], [5.466, 9.928, 18.053], [3.79, 3.195, 18.273], [5.615, 1.652, 23.448], [8.814, 7.523, 18.704], [3.852, 4.417, 20.179], [0.359, 0.359, 23.818], [5.654, 0.708, 19.726], [9.215, 9.968, 18.063], [2.113, 5.601, 19.789], [2.171, 9.475, 18.258], [0.652, 6.925, 19.456], [0.375, 1.723, 19.746], [7.364, 5.61, 23.835], [9.116, 6.907, 23.457], [3.864, 2.799, 23.877], [3.867, 4.243, 22.352], [2.114, 0.404, 21.865], [5.644, 2.129, 18.138], [3.867, 5.609, 23.827], [3.649, 6.95, 19.85], [2.786, 8.848, 15.413], [6.476, 2.713, 13.773], [7.134, 3.579, 16.416], [10.232, 0.599, 15.606], [5.38, 5.829, 16.064], [5.91, 1.663, 15.821], [3.977, 3.587, 16.273], [7.276, 8.788, 14.208], [0.358, 8.335, 16.413], [10.29, 5.723, 15.573], [2.0, 4.663, 15.034], [9.526, 7.967, 14.142], [8.84, 3.849, 14.723], [0.041, 6.675, 12.219], [2.058, 4.514, 18.11], [2.052, 0.507, 14.551], [0.381, 2.993, 16.137], [7.386, 10.193, 16.112]]}, "structure_after_r2SCAN": {"cell_angstrom": [10.5, 10.5, 29.0], "elements": "O O Si O O O O Si O O O Si O O O Si O Si Si O O O O O O O Si O Si Si O O O Si O O Si O Si O Si O O O O Si O O Si O Si O O O O Si O O Si O O Si Si O O Si Si O Si Si O O O Hf O Hf O Hf Hf Hf Hf Hf O O O O O Hf O O O O O O O Hf O Hf O Hf O Hf O O Hf O Hf O Hf O O O Hf O O O O Hf O O O O O Hf O Hf Hf O O O Hf O Hf O O O O Hf O Hf O O O O Sr O O Sr La La O La O O La O Sr Sr O O O O", "tags": "011101100111100111110100110110010101000001100110000011000111101100001101111222121222221211121211222122211122121111222122121211211211111122222121111111111111111111", "positions_angstrom": [[8.967, 6.445, 8.163], [6.988, 0.402, 12.73], [1.499, 3.317, 11.877], [5.139, 6.743, 9.709], [9.405, 0.626, 8.049], [8.575, 5.326, 12.679], [9.385, 4.963, 10.322], [9.169, 3.607, 6.294], [5.308, 5.463, 5.336], [6.789, 4.928, 10.742], [1.482, 7.288, 14.13], [0.076, 7.478, 14.97], [3.47, 7.935, 11.881], [7.286, 8.563, 7.927], [1.901, 3.538, 7.576], [9.397, 1.697, 12.022], [5.163, 9.725, 10.89], [2.078, 4.364, 8.953], [8.817, 0.031, 9.458], [2.845, 9.479, 9.708], [4.008, 9.13, 7.416], [3.655, 4.723, 9.097], [6.119, 5.39, 7.768], [0.86, 5.498, 8.837], [4.05, 5.978, 13.792], [4.97, 8.383, 14.071], [3.455, 10.267, 8.412], [8.368, 2.862, 11.467], [3.587, 9.398, 11.159], [6.698, 5.622, 6.216], [3.082, 10.198, 5.254], [7.2, 0.278, 9.482], [2.336, 0.606, 7.588], [4.531, 7.278, 12.979], [7.866, 4.524, 5.869], [0.407, 2.175, 11.731], [9.377, 0.523, 6.423], [7.292, 7.122, 5.861], [1.704, 3.716, 5.974], [3.676, 7.601, 5.121], [1.979, 0.696, 5.993], [9.328, 0.486, 10.907], [5.957, 7.011, 12.184], [3.804, 6.419, 7.3], [4.608, 0.813, 8.934], [3.055, 1.161, 13.243], [5.624, 1.85, 11.076], [8.884, 2.026, 5.97], [8.414, 7.812, 8.838], [9.402, 3.874, 7.88], [4.685, 5.792, 8.491], [0.396, 0.261, 5.845], [1.841, 3.61, 10.326], [4.668, 1.198, 13.552], [2.661, 4.949, 5.411], [9.754, 5.168, 8.784], [0.123, 4.007, 5.612], [1.068, 4.6, 12.737], [6.046, 1.686, 12.652], [2.76, 2.657, 12.673], [7.68, 7.362, 10.235], [7.172, 8.71, 6.293], [8.215, 4.466, 11.398], [2.874, 10.494, 12.105], [8.358, 9.813, 5.924], [4.127, 9.036, 5.8], [3.829, 6.07, 5.718], [2.122, 2.226, 5.417], [6.388, 6.501, 10.717], [5.727, 0.555, 10.103], [5.762, 9.239, 5.627], [9.403, 8.969, 9.342], [9.314, 1.524, 13.603], [7.454, 3.746, 18.168], [3.895, 2.071, 19.628], [3.913, 9.855, 22.054], [0.412, 5.973, 23.534], [2.16, 2.018, 23.157], [4.11, 8.803, 18.283], [7.408, 4.611, 22.064], [5.503, 6.234, 19.539], [2.161, 7.27, 23.162], [9.151, 6.021, 21.582], [7.413, 8.418, 23.589], [9.149, 0.77, 21.571], [0.411, 8.416, 23.585], [3.862, 7.556, 16.752], [0.411, 4.607, 22.059], [7.398, 10.195, 19.77], [3.958, 10.089, 19.953], [9.03, 2.4, 17.788], [5.664, 8.74, 21.773], [2.207, 2.24, 17.815], [2.16, 6.02, 21.579], [9.247, 4.897, 17.976], [0.214, 8.921, 18.185], [7.408, 3.166, 23.587], [7.41, 9.856, 22.054], [9.157, 3.494, 21.77], [9.326, 6.189, 19.43], [9.16, 8.74, 21.77], [0.41, 9.856, 22.056], [7.405, 0.724, 23.528], [0.434, 4.821, 19.941], [7.379, 9.168, 17.512], [0.378, 10.054, 19.905], [9.156, 2.02, 23.156], [5.659, 3.494, 21.773], [2.184, 0.91, 19.389], [5.662, 6.022, 21.58], [7.395, 2.289, 19.721], [5.556, 5.048, 17.983], [0.39, 3.458, 17.937], [7.119, 7.797, 16.095], [3.912, 0.721, 23.527], [2.162, 3.491, 21.768], [0.411, 3.164, 23.58], [9.071, 1.062, 19.417], [5.658, 0.771, 21.569], [3.911, 8.415, 23.584], [7.417, 5.229, 19.826], [2.161, 8.741, 21.77], [6.022, 7.891, 18.638], [5.662, 7.27, 23.167], [5.489, 10.267, 17.766], [3.834, 3.517, 18.056], [5.659, 2.016, 23.157], [8.861, 7.865, 18.45], [3.882, 4.772, 19.899], [0.403, 0.723, 23.527], [5.684, 1.028, 19.452], [9.276, 10.296, 17.786], [2.161, 5.96, 19.497], [2.205, 9.8, 17.965], [0.683, 7.256, 19.187], [0.401, 2.053, 19.506], [7.408, 5.974, 23.544], [9.16, 7.271, 23.166], [3.908, 3.163, 23.586], [3.911, 4.607, 22.061], [2.158, 0.768, 21.574], [5.689, 2.463, 17.917], [3.911, 5.973, 23.536], [3.685, 7.307, 19.577], [2.817, 8.995, 15.123], [6.515, 2.924, 13.548], [7.145, 3.934, 16.184], [10.413, 0.852, 15.551], [5.533, 6.065, 15.816], [5.926, 1.964, 15.622], [4.045, 3.822, 16.059], [7.34, 9.06, 14.002], [0.392, 8.615, 16.144], [10.315, 5.975, 15.466], [2.052, 4.887, 14.967], [9.506, 8.094, 13.908], [8.976, 4.026, 14.632], [0.035, 6.707, 12.085], [2.108, 4.861, 17.815], [2.211, 0.761, 14.528], [0.471, 3.269, 15.967], [7.4, 10.474, 15.872]]}, "run_times": ["melt and quench of 2 cells with the learned potential PET-MAD, 64 runs (162 atoms): 2,197 to 5,242 s each on 4 vCPUs (AMD EPYC, Intel Xeon).", "r²SCAN relaxation, 128 runs (162 atoms): 117 to 1,333 s each on 16 vCPUs (AMD EPYC, Intel Xeon).", "HSE06 single point, 4 runs (162 atoms): 443 to 691 s each on 16 vCPUs (AMD EPYC)."]}